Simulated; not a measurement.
{"formula": "SmAgPb", "space_group": "P6_3mc", "property": "orbital make-up of the electronic states", "method": {"name": "r²SCAN, with Löwdin's projections of the states", "program": "our DFT code", "known_error": "In our tests on 61 crystals, our DFT code and VASP agreed within 0.05 eV on a centre and 1 point on a share nine times in ten, but another choice of orbitals often changes a share by 10 to 60% of itself, and typically moves a centre by 0.1 eV, or by 0.3 for an early metal's d and 0.7 for a metal's p."}, "notes": ["Our DFT code projects the states on free atoms' orbitals, made orthogonal by Löwdin's method, and our own script averages over energy, so counts and shares are approximate.", "A shell's centre is the mean energy of the middle 80% of its filled states, over all its element's atoms, and its marks are the means around their 10% and 90% points. Its count includes its share of the bonds, so a formally empty shell has one too.", "Energies are from the Fermi level, and states are counted down to −12 eV, or −17 for Sm 5d, Pb 6s and Pb 6p. A shell may have gaps between its marks, so its centre is a mean and needn't be a level. Weight in a distant band can pull a mark far out, and the centre too.", "Densities of states are of both spins, and are converged to about 5%, except beside narrow peaks and in dips. Those at the Fermi level are averaged over about 0.1 eV, so beside a steep edge they take in its tail.", "The rest of the states lies in shells that aren't named, such as most elements' outer s, or in no orbital, as between the atoms. Most metals' empty p shells aren't projected on, so their neighbours' counts and shares take in part of that weight.", "The d shell of Sm is wide enough to take in part of the neighbours' states, so its weight in the filled states and at the Fermi level can be too high.", "These states are calculated without spin–orbit coupling, which would split Pb 6p.", "The remaining notes are on the crystal's structure and ground state.", "Sm is calculated as trivalent, with its 4f electrons held in the core, so their moment and levels are left out. Its PAW file is pslibrary's, regenerated with an added f projector that was set by agreement with VASP.", "The ground state's values with spin–orbit coupling are our DFT code's without it, plus the changes that VASP finds in r²SCAN, since our DFT code can't add it with our PAW files that hold 4f electrons in the core."], "caution": "The crystal's structure or ground state is in some doubt; see the notes after the results.", "values": {"filled_shells": {"Sm 5d": {"electrons_per_atom": 2.1, "centre_eV": -2.34, "lower_mark_eV": -7.0, "upper_mark_eV": -0.8}, "Ag 4d": {"electrons_per_atom": 9.7, "centre_eV": -5.39, "lower_mark_eV": -5.7, "upper_mark_eV": -4.8}, "Pb 6s": {"electrons_per_atom": 1.5, "centre_eV": -9.28, "lower_mark_eV": -9.8, "upper_mark_eV": -5.7}, "Pb 6p": {"electrons_per_atom": 3.2, "centre_eV": -2.38, "lower_mark_eV": -5.2, "upper_mark_eV": -1.0}}, "states_at_the_fermi_level_per_eV_per_atom": 0.13, "mean_states_per_eV_per_atom_in_ranges_from_the_fermi_level": {"−1.5 to 0 eV": 0.5, "−0.3 to 0 eV": 0.068, "0 to 0.3 eV": 0.28, "0 to 1.5 eV": 0.5}, "shares_at_the_fermi_level_percent": {"Sm 5d": 67, "Pb 6p": 19, "Ag 4d": 5, "Pb 6s": 1, "the rest": 8}, "states_at_the_fermi_level_per_eV_per_atom_of_its_element": {"Sm 5d": 0.26, "Ag 4d": 0.021, "Pb 6s": 0.003, "Pb 6p": 0.075}}, "structure": {"cell": {"a": 4.818, "c": 7.634}, "sites": [["Sm", "2a", 0, 0, 0], ["Ag", "2b", "1/3", "2/3", 0.1863], ["Pb", "2b", "1/3", "2/3", 0.7814]], "relaxed_in": "r²SCAN", "starting_structure": "a calculated one from the Materials Project"}, "ground_state": {"method": "r²SCAN", "program": "our DFT code", "energy_above_hull_meV_per_atom": 0, "magnetic_order_without_4f_moments": "none"}, "notes_on_the_results": {"notes": ["Within 1.5 eV of the Fermi level the density of states, per eV and atom and averaged over about 0.1 eV, is highest (1.24) at −1.25 eV. It stays above half of that from −2.03 to −0.98 eV, which reaches beyond those 1.5 eV. Within 1.5 eV of the Fermi level it is lowest (0.059) at −0.20 eV.", "The remaining notes are on the crystal's structure and ground state.", "Learned potentials relaxed some other structures of this formula and put them higher, and DFT didn't calculate them, so one may still be lower."]}, "run_times": {"this_property": ["Our DFT code, r²SCAN single point with density of states (6 atoms, 405 k-points, 2,304-point k-mesh for the density of states): 48 s on 4 vCPUs (AMD EPYC)."]}}